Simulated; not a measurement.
{"formula": "CeYH2I4", "space_group": "P-6m2", "property": "electric field gradients and quadrupole couplings", "method": {"name": "r²SCAN+rVV10", "program": "dft", "known_error": "In our tests on 74 crystals, none a known magnet or with a U, 83 quadrupole couplings lay typically 10% from the measured ones, but small ones can be far off, and in four salts with nearly degenerate d orbitals Fe's Mössbauer splittings were mostly 1.6 to 3 times too large."}, "notes": ["The gradients are for atoms at rest. Vzz is the tensor's principal value of largest size. A coupling is the size of eQVzz/h, for the isotope's tabulated quadrupole moment Q (Stone, IAEA, INDC(NDS)-0833, 2021). A site's number counts its element's sites in the structure's order.", "Spin–orbit coupling is left out, which can move the gradients at and beside Ce and I. In our tests it moved some heavy elements' by next to nothing, and Bi's in Bi₂Se₃ by over half.", "The gradients are those of the magnetic state, whose order, uneven filling of the orbitals or slight distortion can give a site a gradient or an asymmetry that the structure's symmetry forbids. Where it makes a site's atoms differ, the largest is given. An NQR line leaves out the hyperfine field of that order, which would split it.", "Our tests had no ²H.", "The remaining notes are on the crystal's structure and ground state.", "r²SCAN leaves the 4f electron of trivalent Ce at the Fermi level, which can make an insulator a metal. A partly filled 4f shell has several states in r²SCAN, and a calculation can end in one that is up to 0.1 eV per atom above the lowest.", "r²SCAN+rVV10 can choose the wrong magnetic order, or give one to a crystal that really has none."], "caution": "The crystal's structure or ground state is in some doubt; see the notes after the results.", "values": {"sites": {"Ce": {"Vzz_1e21_V_per_m2": null}, "Y": {"Vzz_1e21_V_per_m2": 2.69, "asymmetry": 0.05}, "H1": {"Vzz_1e21_V_per_m2": -0.39, "asymmetry": 0.01, "isotope": "2H", "quadrupole_coupling_size_MHz": 0.027, "highest_NQR_line_MHz": 0.02}, "H2": {"Vzz_1e21_V_per_m2": -0.33, "asymmetry": 0.01, "isotope": "2H", "quadrupole_coupling_size_MHz": 0.023, "highest_NQR_line_MHz": 0.017}, "I1": {"Vzz_1e21_V_per_m2": 6.82, "asymmetry": 0.02, "Vzz_axis": "along c", "isotope": "127I", "quadrupole_coupling_size_MHz": 113, "highest_NQR_line_MHz": 34.0}, "I2": {"Vzz_1e21_V_per_m2": 8.57, "asymmetry": 0.07, "Vzz_axis": "along c", "isotope": "127I", "quadrupole_coupling_size_MHz": 143, "highest_NQR_line_MHz": 42.7}}}, "structure": {"cell": {"a": 4.072, "c": 15.486}, "sites": [["Ce", "1a", 0, 0, 0], ["Y", "1b", 0, 0, 0.5], ["H", "1c", "1/3", "2/3", 0], ["H", "1f", "2/3", "1/3", 0.5], ["I", "2h", "1/3", "2/3", 0.3654], ["I", "2i", "2/3", "1/3", 0.1419]], "relaxed_in": "r²SCAN+rVV10", "starting_structure": "a calculated one from the Open Quantum Materials Database"}, "ground_state": {"method": "r²SCAN+rVV10", "program": "dft", "energy_above_hull_meV_per_atom": 7, "magnetic_order": "ferromagnetic", "kind_of_order_is_decided_in_this_method": false}, "notes_on_the_results": {"notes": ["In 10²¹ V/m², Vzz comes out as +6.59 (asymmetry 0.02) at Ce. That isn't given as a value, since the f shell may be partly filled, and this calculation can't be relied on for which of its orbitals are filled.", "By Löwdin's projections, I1's p orbital along the axis of Vzz holds 1.73 electrons, and the two across it 1.76 each on average; I2's p orbital along the axis of Vzz holds 1.71 electrons, and the two across it 1.75 each on average. These counts move charge from anions to cations, so they compare only between sites with like neighbours, and to about 0.03 electron. In our tests an imbalance of under 0.2 electron followed the gradient poorly.", "The remaining notes are on the crystal's structure and ground state.", "The magnetic order is undecided, since an order that lay near or below parallel spins in rougher runs has no final run on this structure.", "Beside the open 4f shell of trivalent Ce, the gap in r²SCAN+rVV10 usually opens at the 4f levels, and one of this size was typically a third of HSE06's in our tests."]}, "run_times": {"this_property": ["r²SCAN+rVV10 single point with electric field gradients (32 atoms, 48 k-points, spin-polarised): 10 min on 16 vCPUs (Intel Xeon).", "r²SCAN+rVV10 single point (32 atoms, 48 k-points, spin-polarised): 11 min on 16 vCPUs (Intel Xeon).", "Together these used 5.8 vCPU-hours."]}}